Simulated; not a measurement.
{"title": "The resistivity that dilute Ti adds to TaSi2", "method": "Plane-wave PAW DFT in our DFT code, at 570 eV with a Fermi–Dirac smearing of 0.1 eV. In a small cell of 72 sites, r²SCAN relaxed each defect from one or more shaken starts with no symmetry, and the lowest end was searched for lower electronic and magnetic states in each functional but LAK, which is run without spin, and only where r²SCAN finds no moment. A moment that gains under 0.01 eV is dropped. That form, and up to two within 0.2 eV of it, were then relaxed with their symmetry held in a large cell of 243 sites at the crystal's own lattice, which chose between them. The resistivity is that of a lone defect in the infinite metal, to all orders in the large cell's self-consistent potential (on 3×3×3 k-points), and is averaged over its equivalent sites and orientations. One at.% is one defect for each 100 of the crystal's atoms. PBEsol, RPBE and LAK take the same structure, scaled to their own volume of the crystal. It's the cold, dilute limit, with no phonons, clusters or Kondo effect, and with no spin–orbit coupling unless that is named.", "our tests": "In our r²SCAN tests on about ten symmetric defects in six good metals, a denser mesh or a smearing of 0.04 eV changed the resistivity by at most 2%, and a cell of half the size by at most 4% (or 5% for one very weak scatterer). On 28 impurities' places, about twice as many fresh starts of the same kinds found nothing lower by more than about 0.01 eV, but other kinds of start often did. The functionals' spread is no bound on the error. Where H, B, C, N, O, F, P, S, Cl or Ar stands for a host atom, it was also searched from farther off that site. That found a lower form or pair at about one site in five, as their records say. Other guests had that search only in a few roomy hosts. About 600 of the searched sites also had a wider search in VASP, which led to a still lower form or pair at about 4% of them, so some of the rest probably have one too.", "lab check": "This method passed its lab check on elemental metals. The main method differed from the measured residual resistivities of 67 solutes and vacancies, in 12 elemental metals, by 30% on average, where our limit for passing is 35%. The 6 vacancies were off by a factor of 1.6 on average (5 too high), and the 12 solutes in cobalt by a factor of 1.6 on average (11 too low). The worst was a magnetic solute, too low by a factor of 4.9 in r²SCAN, but within a quarter in three other functionals. The main method differed from 6 less certain values, among them Ru's only two, by a factor of 2.3 on average. We found no measurement for Rh, Ir or a compound.", "host": {"formula": "TaSi2", "structure": "C40", "space group": "P6_222 (180)", "a, b and c in r²SCAN, Å": [4.776, 4.776, 6.56]}, "defects": [{"defect": "Ti on the Ta site", "the added resistivity in the dilute limit, in µΩ·cm per at.%, as a mean over directions": {"r²SCAN": 6.44, "PBEsol": 6.17, "RPBE": 5.99, "LAK": 6.07}, "the methods' range, as % of their mean": 7, "that resistivity along each axis, in r²SCAN": {"a": 8.29, "c": 2.75}, "that resistivity from the small cell, in r²SCAN": {"relaxed": 6.4, "with the host's atoms left on their sites": 7.73, "relaxed, with spin–orbit coupling": 6.3}, "the relaxed defect, in r²SCAN": {"nearest atoms' distances from it, Å (and those of their sites in the perfect crystal)": ["4 Si at 2.57 (2.60)", "4 Si at 2.70 (2.72)", "2 Si at 2.82 (2.82)"], "largest move of a host atom, Å": 0.03, "swelling of the crystal at a fixed number of sites, Å³, from the stress": -1.2, "Bader charge, e": 1.27, "host atoms' median Bader charges, e": {"Ta": 0.94, "Si": -0.47}}, "search": {"starts": 1}}, {"defect": "Ti on the Si site", "the added resistivity in the dilute limit, in µΩ·cm per at.%, as a mean over directions": {"r²SCAN": 42.0, "PBEsol": 43.5, "RPBE": 42.9, "LAK": 40.6}, "the methods' range, as % of their mean": 7, "that resistivity along each axis, in r²SCAN": {"a": 48.4, "c": 29.2}, "that resistivity from the small cell, in r²SCAN": {"relaxed": 41.7, "with the host's atoms left on their sites": 41.7, "relaxed, with spin–orbit coupling": 44.1}, "the relaxed defect, in r²SCAN": {"nearest atoms' distances from it, Å (and those of their sites in the perfect crystal)": ["2 Si at 2.61 (2.58)", "2 Ta at 2.68 (2.57)", "2 Si at 2.72 (2.77)", "1 Si at 2.73 (2.74)", "1 Ta at 2.78 (2.71)", "2 Ta at 2.81 (2.78)", "2 Si at 3.18 (3.23)", "2 Si at 3.20 (3.25)"], "largest move of a host atom, Å": 0.11, "distance from the site's middle, Å": 0.11, "swelling of the crystal at a fixed number of sites, Å³, from the stress": 6.1, "Bader charge, e": 1.18, "host atoms' median Bader charges, e": {"Ta": 0.94, "Si": -0.47}}, "search": {"starts": 1}}], "where it sits": {"about": "Each place's energy over the lowest one's, in eV, with any host atom that it replaces returned to the crystal. Vibrations are left out, and this doesn't say how much dissolves. The energies depend on the host's chemical potentials, and are given at the two outer bounds, where one of its own point defects costs nothing. A compound that forms a second phase first can stop an eV or more short of either. A functional is left out if those defects lack it, or if in it they would form by themselves. A place that is lowest at both bounds is lowest at any composition, and otherwise these don't settle it. From the small cell to the large one, the difference between the host's two chemical potentials moves in r²SCAN by about 0.3 eV at the bound that is rich in Si, so these energies may not have converged.", "at the bound that is rich in Ta": {"on the Ta site": {"r²SCAN": 0.76, "PBEsol": 0.67, "RPBE": 0.65}, "on the Si site": {"r²SCAN": 0.0, "PBEsol": 0.0, "RPBE": 0.0}}, "at the bound that is rich in Si": {"on the Ta site": {"r²SCAN": 0.0, "PBEsol": 0.0, "RPBE": 0.0}, "on the Si site": {"r²SCAN": 5.48, "PBEsol": 5.55, "RPBE": 4.98}}, "halfway between those": {"on the Ta site": {"r²SCAN": 0.0, "PBEsol": 0.0, "RPBE": 0.0}, "on the Si site": {"r²SCAN": 2.36, "PBEsol": 2.44, "RPBE": 2.16}}}, "series": ["The resistivity of Ti in place of an atom in conductors for wiring", "The resistivity of foreign atoms on the Ta site of TaSi2", "The resistivity of foreign atoms on the Si site of TaSi2"], "structures, in r²SCAN": {"crystal": {"primitive vectors, Å": [[4.7755, 0.0, 0.0], [-2.3878, 4.1357, 0.0], [0.0, 0.0, 6.5604]], "atoms, Å": ["Ta -1.1939 2.0679 1.0934", "Ta 1.1939 2.0679 5.467", "Ta 2.3878 0 3.2802", "Si 2.3878 2.8239 3.2802", "Si -1.2517 3.4798 5.467", "Si 1.2517 3.4798 1.0934", "Si 0 1.3119 3.2802", "Si 3.6394 0.6559 5.467", "Si 1.1361 0.6559 1.0934"], "supercell, in primitive vectors": [[3, 0, 0], [0, 3, 0], [0, 0, 3]]}, "Ti on the Ta site": {"place in the crystal, Å": [-1.194, 2.068, 1.093], "nearest atoms, from there": ["Ti 0 0 0", "Si 1.178 -0.731 2.169", "Si -0.044 1.386 -2.169", "Si -1.178 0.731 2.169", "Si 0.044 -1.386 -2.169", "Si 2.305 -1.401 0.002", "Si -0.061 2.697 -0.002", "Si -2.305 1.401 0.002", "Si 0.061 -2.697 -0.002", "Si 2.44 1.409 0", "Si -2.44 -1.409 0", "Ta 2.384 0.003 -2.188", "Ta 1.195 2.063 2.188", "Ta -1.195 -2.063 2.188", "Ta -2.384 -0.003 -2.188", "Si -1.19 3.377 2.187", "Si 2.33 -2.719 -2.187", "Si -2.33 2.719 -2.187", "Si 1.19 -3.377 2.187", "Si 3.582 0.755 2.185", "Si 2.445 2.724 -2.185", "Si -3.582 -0.755 2.185", "Si -2.445 -2.724 -2.185", "Si -0.062 1.411 4.371", "Si 1.191 -0.759 -4.371", "Si 0.062 -1.411 4.371", "Si -1.191 0.759 -4.371"]}, "Ti on the Si site": {"place in the crystal, Å": [2.388, 2.824, 3.28], "nearest atoms, from there": ["Ti 0 -0.113 0", "Si -1.145 0.656 -2.213", "Si 1.145 0.656 2.213", "Si 0 2.613 0", "Ta -1.23 -0.768 2.29", "Ta 1.23 -0.768 -2.29", "Ta -2.416 1.329 -0.028", "Ta 2.416 1.329 0.028", "Si -2.346 -1.484 0.016", "Si 2.346 -1.484 -0.016", "Ta 0 -2.897 0", "Si -1.123 1.933 2.163", "Si 1.123 1.933 -2.163", "Si 1.212 -2.113 2.177", "Si -1.212 -2.113 -2.177", "Ta -1.19 3.391 -2.197", "Ta 1.19 3.391 2.197", "Ta -3.594 -0.762 -2.194", "Ta 3.594 -0.762 2.194", "Si -3.632 0.65 2.195", "Si 3.632 0.65 -2.195", "Si -1.263 -3.478 2.208", "Si 1.263 -3.478 -2.208", "Si -1.122 0.676 4.405", "Si 1.122 0.676 -4.405", "Ta -1.194 -0.758 -4.402", "Ta 1.194 -0.758 4.402"]}}, "run_times": ["r²SCAN relaxation of the perfect crystal in our DFT code (9 atoms): 12 s on 8 vCPUs (AMD EPYC).", "r²SCAN relaxations from several starts, without symmetry, in our DFT code, 2 runs (72 atoms): 1,215 to 1,435 s each on 16 vCPUs (Intel Xeon).", "r²SCAN search for lower electronic states in our DFT code, 2 runs (72 atoms): 634 to 695 s each on 16 vCPUs (Intel Xeon 6975P-C).", "PBEsol stresses of the perfect crystal, for its volume, in our DFT code (9 atoms): 28 s on 8 vCPUs (AMD EPYC).", "PBEsol search for lower electronic states in our DFT code, 2 runs (72 atoms): 231 to 312 s each on 16 vCPUs (Intel Xeon 6975P-C).", "RPBE stresses of the perfect crystal, for its volume, in our DFT code (9 atoms): 27 s on 8 vCPUs (AMD EPYC).", "RPBE search for lower electronic states in our DFT code, 2 runs (72 atoms): 158 to 236 s each on 16 vCPUs (AMD EPYC, Intel Xeon).", "r²SCAN relaxation in our DFT code (243 atoms): 641 s on 16 vCPUs (Intel Xeon 6975P-C).", "r²SCAN residual resistivity in our DFT code, 6 runs (72 to 243 atoms): 190 to 600 s each on 16 vCPUs (AMD EPYC, AMD EPYC 9755, Intel Xeon).", "PBEsol residual resistivity in our DFT code (243 atoms): 1,106 s on 16 vCPUs (AMD EPYC 9755).", "RPBE residual resistivity in our DFT code (243 atoms): 985 s on 16 vCPUs (Intel Xeon).", "LAK stresses of the perfect crystal, for its volume, in our DFT code (9 atoms): 35 s on 8 vCPUs (AMD EPYC).", "LAK residual resistivity in our DFT code, in which at least one calculation stopped for want of memory, 2 runs: 369 to 565 s each on 16 vCPUs (Intel Xeon 6975P-C).", "LAK residual resistivity in our DFT code, 2 runs (243 atoms): 35 to 36 s each on one H100.", "r²SCAN+SOC residual resistivity in our DFT code (72 atoms): 814 s on 16 vCPUs (Intel Xeon).", "r²SCAN single point on the perfect supercell in our DFT code, 2 runs (72 to 243 atoms): 21 to 67 s each on 16 vCPUs (AMD EPYC).", "PBEsol single point on the perfect supercell in our DFT code (243 atoms): 89 s on 16 vCPUs (AMD EPYC).", "RPBE single point on the perfect supercell in our DFT code (243 atoms): 66 s on 16 vCPUs (AMD EPYC).", "r²SCAN stresses of the perfect crystal, for its volume, in our DFT code (9 atoms): 31 s on 8 vCPUs (AMD EPYC).", "r²SCAN relaxation in our DFT code, in which at least one calculation stopped for want of memory: 262 s on 16 vCPUs (AMD EPYC).", "r²SCAN relaxation in our DFT code (243 atoms): 24 s on one H100.", "PBEsol residual resistivity in our DFT code, in which at least one calculation stopped for want of memory: 949 s on 16 vCPUs (AMD EPYC 9755).", "PBEsol residual resistivity in our DFT code (243 atoms): 29 s on one H100.", "RPBE residual resistivity in our DFT code, in which at least one calculation stopped for want of memory: 560 s on 16 vCPUs (Intel Xeon 6975P-C).", "RPBE residual resistivity in our DFT code (243 atoms): 36 s on one H100.", "r²SCAN+SOC residual resistivity in our DFT code, in which at least one calculation stopped for want of memory: 185 s on 16 vCPUs (Intel Xeon Platinum 8488C).", "r²SCAN+SOC residual resistivity in our DFT code (72 atoms): 50 s on one H100."]}